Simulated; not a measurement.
{"formula": "Ac2AsH2Cl", "space_group": "P-3m1", "property": "spin–orbit splittings at the band edges", "method": {"name": "r²SCAN with spin–orbit coupling", "program": "dft", "known_error": "In our tests on 11 semiconductors with no atom heavier than tellurium, r²SCAN's split-off energies were typically 5% under the measured ones (in Carrier and Wei, arXiv:cond-mat/0403409), while its gaps are usually too narrow, and its spin splittings have had only one test against measurement (Sakano et al., arXiv:1205.3005)."}, "notes": ["The bands, and so the gap, were made self-consistent with spin–orbit coupling, with no atom moved.", "The crystal has an inversion, which with time reversal keeps every level twofold, so no band's spins are split.", "The remaining notes are on the crystal's structure and ground state.", "The gap in r²SCAN is typically 20 to 30% too narrow, by our tests."], "values": {"r²SCAN_gap_without_the_coupling_eV": 1.79, "r²SCAN_gap_with_the_coupling_eV": 1.74, "valence_top_at": "Γ", "conduction_bottom_at": "Γ", "valence_split_off_energy_eV": 0.22, "valence_spin_splitting_meV": 0, "valence_spin_splitting_coefficient_α_eV_Å": 0, "conduction_spin_splitting_meV": 0, "conduction_spin_splitting_coefficient_α_eV_Å": 0}, "structure": {"cell": {"a": 4.327, "c": 8.116}, "sites": [["Ac", "2d", "1/3", "2/3", 0.2371], ["As", "1a", 0, 0, 0], ["H", "2d", "1/3", "2/3", 0.7194], ["Cl", "1b", 0, 0, 0.5]], "relaxed_in": "r²SCAN", "starting_structure": "a calculated one from the Alexandria database"}, "ground_state": {"method": "r²SCAN", "program": "dft", "energy_above_hull_meV_per_atom": 4, "magnetic_order": "none"}, "notes_on_the_results": {"notes": ["Without the coupling, the valence edge at Γ has three levels within 222 meV. With it, the second pair of levels there lies 212 meV lower than the first, and the third 382 meV lower. That fits one threefold level which the crystal field has split, with a split-off energy of 224 meV, though the levels' orbitals weren't examined.", "Without the coupling, the conduction edge isn't a threefold level that lies clear of the other bands, so it gets no split-off energy."]}, "run_times": {"this_property": ["r²SCAN+SOC single point with band energies (6 atoms, 81 k-points, with a search for the band edges over many further k-points): 27 s on 16 vCPUs (Intel Xeon)."]}}